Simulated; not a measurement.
{"formula": "Sr2CeTi2O7", "space_group": "I4/mmm", "property": "magnetic ordering temperature, exchange couplings and magnons", "method": {"name": "r²SCAN linear response, with a classical Monte Carlo", "program": "The DFT code and UppASD 6.0.2", "known_error": "Our tests had too few crystals with such spins to give its error, but a weak ferromagnet's temperature can be over ten times too high."}, "notes": ["These values belong to the calculated collinear order, which may well not be the real one, and another order would have others.", "The spins are turned slightly, with all the electrons free to relax, and the energy is mapped on E = −Σ J e·e over pairs of unit vectors, so a positive J favours parallel spins.", "The response is on a k-mesh of 405 points, with 252 empty bands and a smearing of 0.1 eV.", "The response leaves out the U with which the crystal was relaxed.", "The Curie–Weiss temperature is much rougher than an ordering temperature, and can have the wrong sign where couplings compete.", "The remaining notes are on the crystal's structure and ground state.", "r²SCAN+U can choose the wrong magnetic order, or give one to a crystal that really has none."], "caution": "Some of these results are doubtful; see the notes after them.", "structure": {"cell": {"a": 3.937, "c": 20.211}, "sites": [["Sr", "4e", 0, 0, 0.1835], ["Ce", "2a", 0, 0, 0], ["Ti", "4e", 0, 0, 0.4016], ["O", "2b", 0, 0, 0.5], ["O", "4e", 0, 0, 0.3053], ["O", "8g", 0, 0.5, 0.0916]], "relaxed_in": "r²SCAN+U (U = 1 eV on Ce and 1.4 eV on Ti)", "starting_structure": "a calculated one, made by putting other elements into a structure from the Materials Project or the Crystallography Open Database and relaxing it with the learned potential PET-OMat"}, "values": {"neel_temperature_K": null}, "ground_state": {"method": "r²SCAN+U", "program": "dft", "energy_above_hull_meV_per_atom": 27, "magnetic_order": "antiferromagnetic"}, "notes_on_the_results": {"notes": ["Because of the f moments of Ce, none of the figures below is given as a value.", "An oxide or a halide without a gap is often a false metal, whose couplings can be far from the real crystal's.", "In this calculation it is a metal. Its spins are Ce 1.07 μB, with what they induce around them. Spin–orbit coupling is left out, and the functional describes the f moments of Ce badly, so what follows may be far from the truth.", "The chief couplings in meV, each with the first atom's number of such neighbours and how their spins lie: Ce–Ce +5.47 (2 at 3.94 Å, parallel), +1.10 (2 at 3.94 Å, opposed), −0.90 (4 at 5.57 Å, opposed), −0.22 (2 at 7.87 Å, parallel), −0.08 (2 at 7.87 Å, parallel), −0.35 (4 at 8.80 Å, opposed), −0.24 (4 at 8.80 Å, parallel).", "All of one atom's couplings add up to: Ce +12.2 meV. In such a sum each counts as positive where it favours this order. The model fades them out between 7 and 14 Å, and each sum is of the faded ones, though the chief couplings are given whole. Pairs that the crystal's symmetry relates have different couplings in this order, which no Heisenberg model on a rigid lattice would give. One cause may be that the order strains the cell, so that the pairs' lengths differ from those listed by up to 0.03 Å. The couplings are therefore averaged, and then add up to: Ce +3.04 meV. In the model, parallel spins lie 2.1 meV per spin below this order, with the structure held.", "Cooled in UppASD, the model ends in a spiral or canted state, 2.4 meV per spin below this order. That gain is 61.4% of the cooled state's energy. In that state the Ce–Ce pairs at 3.94 Å that are opposed in this order have a mean cosine of +1.00, and the Ce–Ce pairs at 5.57 Å that are opposed in this order have a mean cosine of +0.38. That is for the averaged couplings. With those that were calculated, a small turn lowers this order's energy.", "In a classical Monte Carlo (UppASD) the cooled state orders at 5.2 K, against 30 K in mean field. That state isn't the collinear order that was calculated. Couplings from small turns may not hold so far from the calculated order, so they suggest only that turning some spins would lower it. In one direction its order has next to no stiffness, since its layers or chains are hardly coupled or since couplings cancel, and a lone layer or chain of such spins never quite orders. So the Monte Carlo's figure is only an estimate: the temperature at which the order spreads across the finite sample that was simulated, or across one of its layers. Whether and where the real crystal orders would depend on its anisotropy and on quantum fluctuations, which are left out. The Curie–Weiss temperature is +28 K.", "The remaining notes are on the crystal's structure and ground state.", "In its magnetic order, a distortion strains the crystal by up to 0.4%, which is averaged out in the structure that is given.", "The ground state's Fermi level lies about 0.9 eV above a gap of about 0.8 eV, with 2 electrons between them for every 24 atoms.", "The crystal comes out as a metal with its U, which suits insulators: a U favours moments, and an order of charges or orbitals that would open a gap can be missed."]}, "run_times": {"this_property": ["r²SCAN single point (24 atoms, 60 k-points, spin-polarised, light settings): 60 s on 16 vCPUs (Intel Xeon).", "r²SCAN single point with exchange couplings (24 atoms, 405 k-points, spin-polarised): 67 min on 32 vCPUs (Intel Xeon).", "UppASD, classical Heisenberg Monte Carlo temperature scan with the model's ground state (2 spins and 68 couplings per cell, supercells of some thousands of spins): 2.1 min on 16 vCPUs (AMD EPYC).", "Together these used 37 vCPU-hours."]}}